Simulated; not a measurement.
{"material": "Mg in Ru", "family": "solutes and basal stacking faults in ruthenium and titanium", "design": {"metal": "Ru", "solute": "Mg"}, "subject": "A solute's effect on the basal stacking fault I₂ of an hcp metal", "method": "The DFT code: r²SCAN with PAW at 420 eV and Gaussian smearing of 0.2 eV, extrapolated to none. Periodic stacks of six basal layers of four atoms, with and without the intrinsic fault I₂, have their atoms relaxed in a fixed cell, on a mesh of 17×17×6 k-points in Ru and 15×15×6 in Ti. A solute's volume comes from the stress in a crystal of 96 atoms, which the learned potential PET-OMat (for Ru) or PET-MAD (for Ti) relaxes first. V, Cr, Mn, Fe and Co are given a starting spin. If that potential finds that a rattle lowers any stack with the solute, all four start from its rattled minima, on a coarser mesh.", "check_against_measurements": {"summary": "No measured slope was found for any hcp metal, so the checks are on others. Five solutes' slopes in Cu and Ag were off by 60% of their size, and the ratio between two pure fcc metals' faults by about 30%. A sixth slope, of Mg in Al (Kritzinger 1967), whose measured change is within its own error, was missed by 36 mJ/m² for each at.%. The one hcp metal with a measured fault, Co, came out with the wrong sign (−75 mJ/m², against 27, Korner 1983), and so isn't offered.", "properties": {"slope of the stacking-fault energy": {"bar": "unchecked", "least_change_taken_as_resolved": "20 mJ/m² per at.%"}}}, "limits": "All is at 0 K. The solute takes the place of a metal atom and lies at random, so it doesn't gather at the fault, and whether it would dissolve or precipitate isn't tested. Each solute has six images of itself two bond lengths away in its layer, with their spins parallel, and the slope is that between 0 and 4.2 at.%. A solute with spin starts from one state in each cell, and no lower one is sought.", "values": [{"property": "volume that one dissolved atom adds", "value": 2.43, "unit": "Å³"}, {"property": "stacking-fault energy of the pure metal", "value": 702.062, "unit": "mJ/m²"}, {"property": "slope of the stacking-fault energy", "value": -41.889, "unit": "mJ/m² per at.%"}], "report": "Ru is hcp here, with a = 2.704 Å, c = 4.262 Å and a bulk modulus of 339 GPa.\nIn the grain, Mg (in place of one Ru, 12 neighbours at 2.69–2.74 Å and the next at 3.77) changes the volume by +2.43 Å³, or +18% of one Ru atom's. The learned potential PET-OMat relaxed that cell, and r²SCAN relaxed it further.\nAt 0 K, the intrinsic stacking fault of pure Ru costs 702.1 mJ/m². With Mg as a quarter of the first, second or third layer from the fault, it costs 428.7, 501.7 or 652.2. Their mean, 527.5, stands for a random solution of 4.2 at.%, at that solution's own volume, so each at.% changes the fault's energy by -41.89 mJ/m².", "cells": [{"cell": "clean grain", "k_mesh": [5, 5, 5], "energy_eV": -565507.420461315, "stress_GPa": [[-0.1759, 0.0, -0.0], [0.0, -0.1759, -0.0], [-0.0, -0.0, -0.1115]], "total_site_moment_bohr_magnetons": 0.0, "start_made_by": "the ideal lattice", "start_angstrom": {"symbols": ["Ru", "Ru", "Ru", "Ru", "Ru", "Ru", "Ru", "Ru", "Ru", "Ru", "Ru", "Ru", "Ru", "Ru", "Ru", "Ru", "Ru", "Ru", "Ru", "Ru", "Ru", "Ru", "Ru", "Ru", "Ru", "Ru", "Ru", "Ru", "Ru", "Ru", "Ru", "Ru", "Ru", "Ru", "Ru", "Ru", "Ru", "Ru", "Ru", "Ru", "Ru", "Ru", "Ru", "Ru", "Ru", "Ru", "Ru", "Ru", "Ru", "Ru", "Ru", "Ru", "Ru", "Ru", "Ru", "Ru", "Ru", "Ru", "Ru", "Ru", "Ru", "Ru", "Ru", "Ru", "Ru", "Ru", "Ru", "Ru", "Ru", "Ru", "Ru", "Ru", "Ru", "Ru", "Ru", "Ru", "Ru", "Ru", "Ru", "Ru", "Ru", "Ru", "Ru", "Ru", "Ru", "Ru", "Ru", "Ru", "Ru", "Ru", "Ru", "Ru", "Ru", "Ru", "Ru", "Ru"], "cell": [[10.8148, 0.0, 0.0], [-5.4074, 9.365892, 0.0], [0.0, 0.0, 12.7848]], "positions": [[0.0, 0.0, 0.0], [0.0, 1.560982, 2.1308], [0.0, 0.0, 4.2616], [0.0, 1.560982, 6.3924], [0.0, 0.0, 8.5232], [0.0, 1.560982, 10.654], [-1.35185, 2.341473, 0.0], [-1.35185, 3.902455, 2.1308], [-1.35185, 2.341473, 4.2616], [-1.35185, 3.902455, 6.3924], [-1.35185, 2.341473, 8.5232], [-1.35185, 3.902455, 10.654], [-2.7037, 4.682946, 0.0], [-2.7037, 6.243928, 2.1308], [-2.7037, 4.682946, 4.2616], [-2.7037, 6.243928, 6.3924], [-2.7037, 4.682946, 8.5232], [-2.7037, 6.243928, 10.654], [-4.05555, 7.024419, 0.0], [-4.05555, 8.585401, 2.1308], [-4.05555, 7.024419, 4.2616], [-4.05555, 8.585401, 6.3924], [-4.05555, 7.024419, 8.5232], [-4.05555, 8.585401, 10.654], [2.7037, 0.0, 0.0], [2.7037, 1.560982, 2.1308], [2.7037, 0.0, 4.2616], [2.7037, 1.560982, 6.3924], [2.7037, 0.0, 8.5232], [2.7037, 1.560982, 10.654], [1.35185, 2.341473, 0.0], [1.35185, 3.902455, 2.1308], [1.35185, 2.341473, 4.2616], [1.35185, 3.902455, 6.3924], [1.35185, 2.341473, 8.5232], [1.35185, 3.902455, 10.654], [0.0, 4.682946, 0.0], [0.0, 6.243928, 2.1308], [0.0, 4.682946, 4.2616], [0.0, 6.243928, 6.3924], [0.0, 4.682946, 8.5232], [0.0, 6.243928, 10.654], [-1.35185, 7.024419, 0.0], [-1.35185, 8.585401, 2.1308], [-1.35185, 7.024419, 4.2616], [-1.35185, 8.585401, 6.3924], [-1.35185, 7.024419, 8.5232], [-1.35185, 8.585401, 10.654], [5.4074, 0.0, 0.0], [5.4074, 1.560982, 2.1308], [5.4074, 0.0, 4.2616], [5.4074, 1.560982, 6.3924], [5.4074, 0.0, 8.5232], [5.4074, 1.560982, 10.654], [4.05555, 2.341473, 0.0], [4.05555, 3.902455, 2.1308], [4.05555, 2.341473, 4.2616], [4.05555, 3.902455, 6.3924], [4.05555, 2.341473, 8.5232], [4.05555, 3.902455, 10.654], [2.7037, 4.682946, 0.0], [2.7037, 6.243928, 2.1308], [2.7037, 4.682946, 4.2616], [2.7037, 6.243928, 6.3924], [2.7037, 4.682946, 8.5232], [2.7037, 6.243928, 10.654], [1.35185, 7.024419, 0.0], [1.35185, 8.585401, 2.1308], [1.35185, 7.024419, 4.2616], [1.35185, 8.585401, 6.3924], [1.35185, 7.024419, 8.5232], [1.35185, 8.585401, 10.654], [8.1111, 0.0, 0.0], [8.1111, 1.560982, 2.1308], [8.1111, 0.0, 4.2616], [8.1111, 1.560982, 6.3924], [8.1111, 0.0, 8.5232], [8.1111, 1.560982, 10.654], [6.75925, 2.341473, 0.0], [6.75925, 3.902455, 2.1308], [6.75925, 2.341473, 4.2616], [6.75925, 3.902455, 6.3924], [6.75925, 2.341473, 8.5232], [6.75925, 3.902455, 10.654], [5.4074, 4.682946, 0.0], [5.4074, 6.243928, 2.1308], [5.4074, 4.682946, 4.2616], [5.4074, 6.243928, 6.3924], [5.4074, 4.682946, 8.5232], [5.4074, 6.243928, 10.654], [4.05555, 7.024419, 0.0], [4.05555, 8.585401, 2.1308], [4.05555, 7.024419, 4.2616], [4.05555, 8.585401, 6.3924], [4.05555, 7.024419, 8.5232], [4.05555, 8.585401, 10.654]]}, "relaxed_by_dft_angstrom": {"symbols": ["Ru", "Ru", "Ru", "Ru", "Ru", "Ru", "Ru", "Ru", "Ru", "Ru", "Ru", "Ru", "Ru", "Ru", "Ru", "Ru", "Ru", "Ru", "Ru", "Ru", "Ru", "Ru", "Ru", "Ru", "Ru", "Ru", "Ru", "Ru", "Ru", "Ru", "Ru", "Ru", "Ru", "Ru", "Ru", "Ru", "Ru", "Ru", "Ru", "Ru", "Ru", "Ru", "Ru", "Ru", "Ru", "Ru", "Ru", "Ru", "Ru", "Ru", "Ru", "Ru", "Ru", "Ru", "Ru", "Ru", "Ru", "Ru", "Ru", "Ru", "Ru", "Ru", "Ru", "Ru", "Ru", "Ru", "Ru", "Ru", "Ru", "Ru", "Ru", "Ru", "Ru", "Ru", "Ru", "Ru", "Ru", "Ru", "Ru", "Ru", "Ru", "Ru", "Ru", "Ru", "Ru", "Ru", "Ru", "Ru", "Ru", "Ru", "Ru", "Ru", "Ru", "Ru", "Ru", "Ru"], "cell": [[10.8148, 0.0, 0.0], [-5.4074, 9.365892, 0.0], [0.0, 0.0, 12.7848]], "positions": [[-0.0, -0.0, -0.0], [0.0, 1.560982, 2.1308], [-0.0, -0.0, 4.2616], [0.0, 1.560982, 6.3924], [-0.0, -0.0, 8.5232], [0.0, 1.560982, 10.654], [-1.35185, 2.341473, -0.0], [-1.35185, 3.902455, 2.1308], [-1.35185, 2.341473, 4.2616], [-1.35185, 3.902455, 6.3924], [-1.35185, 2.341473, 8.5232], [-1.35185, 3.902455, 10.654], [-2.7037, 4.682946, -0.0], [-2.7037, 6.243928, 2.1308], [-2.7037, 4.682946, 4.2616], [-2.7037, 6.243928, 6.3924], [-2.7037, 4.682946, 8.5232], [-2.7037, 6.243928, 10.654], [-4.05555, 7.024419, -0.0], [-4.05555, 8.585401, 2.1308], [-4.05555, 7.024419, 4.2616], [-4.05555, 8.585401, 6.3924], [-4.05555, 7.024419, 8.5232], [-4.05555, 8.585401, 10.654], [2.7037, -0.0, -0.0], [2.7037, 1.560982, 2.1308], [2.7037, -0.0, 4.2616], [2.7037, 1.560982, 6.3924], [2.7037, -0.0, 8.5232], [2.7037, 1.560982, 10.654], [1.35185, 2.341473, -0.0], [1.35185, 3.902455, 2.1308], [1.35185, 2.341473, 4.2616], [1.35185, 3.902455, 6.3924], [1.35185, 2.341473, 8.5232], [1.35185, 3.902455, 10.654], [-0.0, 4.682946, -0.0], [0.0, 6.243928, 2.1308], [-0.0, 4.682946, 4.2616], [0.0, 6.243928, 6.3924], [-0.0, 4.682946, 8.5232], [0.0, 6.243928, 10.654], [-1.35185, 7.024419, -0.0], [-1.35185, 8.585401, 2.1308], [-1.35185, 7.024419, 4.2616], [-1.35185, 8.585401, 6.3924], [-1.35185, 7.024419, 8.5232], [-1.35185, 8.585401, 10.654], [5.4074, -0.0, -0.0], [5.4074, 1.560982, 2.1308], [5.4074, -0.0, 4.2616], [5.4074, 1.560982, 6.3924], [5.4074, -0.0, 8.5232], [5.4074, 1.560982, 10.654], [4.05555, 2.341473, -0.0], [4.05555, 3.902455, 2.1308], [4.05555, 2.341473, 4.2616], [4.05555, 3.902455, 6.3924], [4.05555, 2.341473, 8.5232], [4.05555, 3.902455, 10.654], [2.7037, 4.682946, -0.0], [2.7037, 6.243928, 2.1308], [2.7037, 4.682946, 4.2616], [2.7037, 6.243928, 6.3924], [2.7037, 4.682946, 8.5232], [2.7037, 6.243928, 10.654], [1.35185, 7.024419, -0.0], [1.35185, 8.585401, 2.1308], [1.35185, 7.024419, 4.2616], [1.35185, 8.585401, 6.3924], [1.35185, 7.024419, 8.5232], [1.35185, 8.585401, 10.654], [8.1111, -0.0, -0.0], [8.1111, 1.560982, 2.1308], [8.1111, -0.0, 4.2616], [8.1111, 1.560982, 6.3924], [8.1111, -0.0, 8.5232], [8.1111, 1.560982, 10.654], [6.75925, 2.341473, -0.0], [6.75925, 3.902455, 2.1308], [6.75925, 2.341473, 4.2616], [6.75925, 3.902455, 6.3924], [6.75925, 2.341473, 8.5232], [6.75925, 3.902455, 10.654], [5.4074, 4.682946, -0.0], [5.4074, 6.243928, 2.1308], [5.4074, 4.682946, 4.2616], [5.4074, 6.243928, 6.3924], [5.4074, 4.682946, 8.5232], [5.4074, 6.243928, 10.654], [4.05555, 7.024419, -0.0], [4.05555, 8.585401, 2.1308], [4.05555, 7.024419, 4.2616], [4.05555, 8.585401, 6.3924], [4.05555, 7.024419, 8.5232], [4.05555, 8.585401, 10.654]]}}, {"cell": "grain with one Mg", "site": "in place of one Ru, 12 neighbours at 2.69–2.74 Å and the next at 3.77", "energy_from_the_grain_eV": 0.0, "k_mesh": [5, 5, 5], "energy_eV": -561542.4095408387, "stress_GPa": [[-0.6477, -0.0, -0.0], [-0.0, -0.6477, -0.0], [-0.0, -0.0, -1.0761]], "total_site_moment_bohr_magnetons": 0.0, "start_made_by": "relaxation in the learned potential PET-OMat", "start_angstrom": {"symbols": ["Mg", "Ru", "Ru", "Ru", "Ru", "Ru", "Ru", "Ru", "Ru", "Ru", "Ru", "Ru", "Ru", "Ru", "Ru", "Ru", "Ru", "Ru", "Ru", "Ru", "Ru", "Ru", "Ru", "Ru", "Ru", "Ru", "Ru", "Ru", "Ru", "Ru", "Ru", "Ru", "Ru", "Ru", "Ru", "Ru", "Ru", "Ru", "Ru", "Ru", "Ru", "Ru", "Ru", "Ru", "Ru", "Ru", "Ru", "Ru", "Ru", "Ru", "Ru", "Ru", "Ru", "Ru", "Ru", "Ru", "Ru", "Ru", "Ru", "Ru", "Ru", "Ru", "Ru", "Ru", "Ru", "Ru", "Ru", "Ru", "Ru", "Ru", "Ru", "Ru", "Ru", "Ru", "Ru", "Ru", "Ru", "Ru", "Ru", "Ru", "Ru", "Ru", "Ru", "Ru", "Ru", "Ru", "Ru", "Ru", "Ru", "Ru", "Ru", "Ru", "Ru", "Ru", "Ru", "Ru"], "cell": [[10.8148, 0.0, 0.0], [-5.4074, 9.365892, 0.0], [0.0, 0.0, 12.7848]], "positions": [[0.000944, 0.003896, 0.004883], [0.000944, 1.581261, 2.182374], [0.000944, 0.003896, 4.257735], [0.000944, 1.562424, 6.397283], [0.000944, 0.003896, 8.536831], [0.000944, 1.581261, 10.612192], [-1.376562, 2.376459, 0.004883], [-1.351407, 3.908454, 2.14247], [-1.356217, 2.348684, 4.275775], [-1.350951, 3.909272, 6.397283], [-1.356217, 2.348684, 8.518791], [-1.351407, 3.908454, 10.652096], [-2.696625, 4.690382, 0.004883], [-2.701185, 6.246339, 2.14247], [-2.703676, 4.686311, 4.268174], [-2.700249, 6.246325, 6.397283], [-2.703676, 4.686311, 8.526392], [-2.701185, 6.246339, 10.652096], [-4.04051, 6.990551, 0.004883], [-4.040418, 8.581106, 2.182374], [-4.054391, 7.022058, 4.275775], [-4.056732, 8.590525, 6.397283], [-4.054391, 7.022058, 8.518791], [-4.040418, 8.581106, 10.612192], [2.744397, 0.010571, 0.004883], [2.697113, 1.56053, 2.13142], [2.710171, 0.006839, 4.275775], [2.704517, 1.564805, 6.397283], [2.710171, 0.006839, 8.518791], [2.697113, 1.56053, 10.663146], [1.378451, 2.376459, 0.004883], [1.353295, 3.908454, 2.14247], [1.358106, 2.348684, 4.275775], [1.35284, 3.909272, 6.397283], [1.358106, 2.348684, 8.518791], [1.353295, 3.908454, 10.652096], [0.000944, 4.682843, 0.004883], [0.000944, 6.247824, 2.135231], [0.000944, 4.688597, 4.26655], [0.000944, 6.247824, 6.397283], [0.000944, 4.688597, 8.528016], [0.000944, 6.247824, 10.659335], [-1.354369, 7.030315, 0.004883], [-1.348835, 8.58868, 2.14247], [-1.349387, 7.027438, 4.26655], [-1.348353, 8.587876, 6.397283], [-1.349387, 7.027438, 8.528016], [-1.348835, 8.58868, 10.652096], [5.408344, -0.003183, 0.004883], [5.408344, 1.564791, 2.137184], [5.408344, 0.004959, 4.268174], [5.408344, 1.566572, 6.397283], [5.408344, 0.004959, 8.526392], [5.408344, 1.564791, 10.657382], [4.054753, 2.344364, 0.004883], [4.056418, 3.906395, 2.137184], [4.054714, 2.344341, 4.264775], [4.057961, 3.905505, 6.397283], [4.054714, 2.344341, 8.529791], [4.056418, 3.906395, 10.657382], [2.698513, 4.690382, 0.004883], [2.703074, 6.246339, 2.14247], [2.705564, 4.686311, 4.268174], [2.702137, 6.246325, 6.397283], [2.705564, 4.686311, 8.526392], [2.703074, 6.246339, 10.652096], [1.356257, 7.030315, 0.004883], [1.350723, 8.58868, 2.14247], [1.351275, 7.027438, 4.26655], [1.350242, 8.587876, 6.397283], [1.351275, 7.027438, 8.528016], [1.350723, 8.58868, 10.652096], [8.072291, 0.010571, 0.004883], [8.119576, 1.56053, 2.13142], [8.106518, 0.006839, 4.275775], [8.112171, 1.564805, 6.397283], [8.106518, 0.006839, 8.518791], [8.119576, 1.56053, 10.663146], [6.761936, 2.344364, 0.004883], [6.76027, 3.906395, 2.137184], [6.761975, 2.344341, 4.264775], [6.758728, 3.905505, 6.397283], [6.761975, 2.344341, 8.529791], [6.76027, 3.906395, 10.657382], [5.408344, 4.688853, 0.004883], [5.408344, 6.256521, 2.13142], [5.408344, 4.688898, 4.264775], [5.408344, 6.247971, 6.397283], [5.408344, 4.688898, 8.529791], [5.408344, 6.256521, 10.663146], [4.042398, 6.990551, 0.004883], [4.042307, 8.581106, 2.182374], [4.056279, 7.022058, 4.275775], [4.05862, 8.590525, 6.397283], [4.056279, 7.022058, 8.518791], [4.042307, 8.581106, 10.612192]]}, "relaxed_by_dft_angstrom": {"symbols": ["Mg", "Ru", "Ru", "Ru", "Ru", "Ru", "Ru", "Ru", "Ru", "Ru", "Ru", "Ru", "Ru", "Ru", "Ru", "Ru", "Ru", "Ru", "Ru", "Ru", "Ru", "Ru", "Ru", "Ru", "Ru", "Ru", "Ru", "Ru", "Ru", "Ru", "Ru", "Ru", "Ru", "Ru", "Ru", "Ru", "Ru", "Ru", "Ru", "Ru", "Ru", "Ru", "Ru", "Ru", "Ru", "Ru", "Ru", "Ru", "Ru", "Ru", "Ru", "Ru", "Ru", "Ru", "Ru", "Ru", "Ru", "Ru", "Ru", "Ru", "Ru", "Ru", "Ru", "Ru", "Ru", "Ru", "Ru", "Ru", "Ru", "Ru", "Ru", "Ru", "Ru", "Ru", "Ru", "Ru", "Ru", "Ru", "Ru", "Ru", "Ru", "Ru", "Ru", "Ru", "Ru", "Ru", "Ru", "Ru", "Ru", "Ru", "Ru", "Ru", "Ru", "Ru", "Ru", "Ru"], "cell": [[10.8148, 0.0, 0.0], [-5.4074, 9.365892, 0.0], [0.0, 0.0, 12.7848]], "positions": [[0.000944, 0.003896, 0.004883], [0.000944, 1.580316, 2.184175], [0.000944, 0.003896, 4.26027], [0.000944, 1.564229, 6.397283], [0.000944, 0.003896, 8.534296], [0.000944, 1.580316, 10.610391], [-1.372742, 2.374272, 0.004883], [-1.352534, 3.90695, 2.141518], [-1.357335, 2.349568, 4.273854], [-1.352075, 3.909015, 6.397283], [-1.357335, 2.349568, 8.520712], [-1.352534, 3.90695, 10.653048], [-2.698021, 4.689576, 0.004883], [-2.703051, 6.246115, 2.141518], [-2.704358, 4.685917, 4.269091], [-2.701034, 6.24548, 6.397283], [-2.704358, 4.685917, 8.525475], [-2.703051, 6.246115, 10.653048], [-4.040493, 6.994953, 0.004883], [-4.041237, 8.581579, 2.184175], [-4.054184, 7.020649, 4.273854], [-4.055169, 8.589622, 6.397283], [-4.054184, 7.020649, 8.520712], [-4.041237, 8.581579, 10.610391], [2.740593, 0.008355, 0.004883], [2.697746, 1.560895, 2.129273], [2.711495, 0.007365, 4.273854], [2.704471, 1.564778, 6.397283], [2.711495, 0.007365, 8.520712], [2.697746, 1.560895, 10.665293], [1.37463, 2.374272, 0.004883], [1.354422, 3.90695, 2.141518], [1.359223, 2.349568, 4.273854], [1.353963, 3.909015, 6.397283], [1.359223, 2.349568, 8.520712], [1.354422, 3.90695, 10.653048], [0.000944, 4.679431, 0.004883], [0.000944, 6.247824, 2.135907], [0.000944, 4.687314, 4.264742], [0.000944, 6.247824, 6.397283], [0.000944, 4.687314, 8.529824], [0.000944, 6.247824, 10.658659], [-1.357324, 7.032021, 0.004883], [-1.349573, 8.590408, 2.141518], [-1.350497, 7.028079, 4.264742], [-1.348015, 8.588978, 6.397283], [-1.350497, 7.028079, 8.529824], [-1.349573, 8.590408, 10.653048], [5.408344, -0.001571, 0.004883], [5.408344, 1.564558, 2.137524], [5.408344, 0.005746, 4.269091], [5.408344, 1.565885, 6.397283], [5.408344, 0.005746, 8.525475], [5.408344, 1.564558, 10.657042], [4.051372, 2.342412, 0.004883], [4.056216, 3.906512, 2.137524], [4.053486, 2.343632, 4.263789], [4.057366, 3.905848, 6.397283], [4.053486, 2.343632, 8.530777], [4.056216, 3.906512, 10.657042], [2.69991, 4.689576, 0.004883], [2.70494, 6.246115, 2.141518], [2.706246, 4.685917, 4.269091], [2.702922, 6.24548, 6.397283], [2.706246, 4.685917, 8.525475], [2.70494, 6.246115, 10.653048], [1.359213, 7.032021, 0.004883], [1.351462, 8.590408, 2.141518], [1.352385, 7.028079, 4.264742], [1.349903, 8.588978, 6.397283], [1.352385, 7.028079, 8.529824], [1.351462, 8.590408, 10.653048], [8.076096, 0.008355, 0.004883], [8.118943, 1.560895, 2.129273], [8.105194, 0.007365, 4.273854], [8.112218, 1.564778, 6.397283], [8.105194, 0.007365, 8.520712], [8.118943, 1.560895, 10.665293], [6.765316, 2.342412, 0.004883], [6.760472, 3.906512, 2.137524], [6.763202, 2.343632, 4.263789], [6.759322, 3.905848, 6.397283], [6.763202, 2.343632, 8.530777], [6.760472, 3.906512, 10.657042], [5.408344, 4.692757, 0.004883], [5.408344, 6.25579, 2.129273], [5.408344, 4.690316, 4.263789], [5.408344, 6.248025, 6.397283], [5.408344, 4.690316, 8.530777], [5.408344, 6.25579, 10.665293], [4.042382, 6.994953, 0.004883], [4.043125, 8.581579, 2.184175], [4.056073, 7.020649, 4.273854], [4.057057, 8.589622, 6.397283], [4.056073, 7.020649, 8.520712], [4.043125, 8.581579, 10.610391]]}}, {"cell": "close-packed stack, pure, with no fault", "k_mesh": [17, 17, 6], "energy_eV": -141376.86864928063, "stress_GPa": [[-0.0061, -0.0, -0.0], [-0.0, -0.0061, 0.0], [-0.0, 0.0, -0.0593]], "total_site_moment_bohr_magnetons": 0.0, "start_made_by": "the ideal lattice", "start_angstrom": {"symbols": ["Ru", "Ru", "Ru", "Ru", "Ru", "Ru", "Ru", "Ru", "Ru", "Ru", "Ru", "Ru", "Ru", "Ru", "Ru", "Ru", "Ru", "Ru", "Ru", "Ru", "Ru", "Ru", "Ru", "Ru"], "cell": [[5.408, 0.0, 0.0], [2.704, 4.683465, 0.0], [0.0, 0.0, 12.786]], "positions": [[0.0, 0.0, 0.0], [6.76, 3.902888, 2.131], [1.352, 2.341733, 0.0], [5.408, 1.561155, 2.131], [2.704, 0.0, 0.0], [4.056, 3.902888, 2.131], [4.056, 2.341733, 0.0], [2.704, 1.561155, 2.131], [0.0, 0.0, 4.262], [6.76, 3.902888, 6.393], [1.352, 2.341733, 4.262], [5.408, 1.561155, 6.393], [2.704, 0.0, 4.262], [4.056, 3.902888, 6.393], [4.056, 2.341733, 4.262], [2.704, 1.561155, 6.393], [0.0, 0.0, 8.524], [6.76, 3.902888, 10.655], [1.352, 2.341733, 8.524], [5.408, 1.561155, 10.655], [2.704, 0.0, 8.524], [4.056, 3.902888, 10.655], [4.056, 2.341733, 8.524], [2.704, 1.561155, 10.655]]}, "relaxed_by_dft_angstrom": {"symbols": ["Ru", "Ru", "Ru", "Ru", "Ru", "Ru", "Ru", "Ru", "Ru", "Ru", "Ru", "Ru", "Ru", "Ru", "Ru", "Ru", "Ru", "Ru", "Ru", "Ru", "Ru", "Ru", "Ru", "Ru"], "cell": [[5.408, 0.0, 0.0], [2.704, 4.683465, 0.0], [0.0, 0.0, 12.786]], "positions": [[-0.0, 0.0, -0.0], [6.76, 3.902888, 2.131], [1.352, 2.341733, -0.0], [5.408, 1.561155, 2.131], [2.704, 0.0, -0.0], [4.056, 3.902888, 2.131], [4.056, 2.341733, -0.0], [2.704, 1.561155, 2.131], [-0.0, 0.0, 4.262], [6.76, 3.902888, 6.393], [1.352, 2.341733, 4.262], [5.408, 1.561155, 6.393], [2.704, 0.0, 4.262], [4.056, 3.902888, 6.393], [4.056, 2.341733, 4.262], [2.704, 1.561155, 6.393], [-0.0, 0.0, 8.524], [6.76, 3.902888, 10.655], [1.352, 2.341733, 8.524], [5.408, 1.561155, 10.655], [2.704, 0.0, 8.524], [4.056, 3.902888, 10.655], [4.056, 2.341733, 8.524], [2.704, 1.561155, 10.655]]}}, {"cell": "close-packed stack, pure, with a fault", "k_mesh": [17, 17, 6], "energy_eV": -141375.7587891387, "stress_GPa": [[0.8181, -0.0008, 0.0001], [-0.0008, 0.8171, -0.0001], [0.0001, -0.0001, -4.6224]], "total_site_moment_bohr_magnetons": 0.0, "start_made_by": "the ideal lattice", "start_angstrom": {"symbols": ["Ru", "Ru", "Ru", "Ru", "Ru", "Ru", "Ru", "Ru", "Ru", "Ru", "Ru", "Ru", "Ru", "Ru", "Ru", "Ru", "Ru", "Ru", "Ru", "Ru", "Ru", "Ru", "Ru", "Ru"], "cell": [[5.408, 0.0, 0.0], [2.704, 4.683465, 0.0], [-1.352, 0.780578, 12.786]], "positions": [[0.0, 0.0, 0.0], [6.76, 3.902888, 2.131], [1.352, 2.341733, 0.0], [5.408, 1.561155, 2.131], [2.704, 0.0, 0.0], [4.056, 3.902888, 2.131], [4.056, 2.341733, 0.0], [2.704, 1.561155, 2.131], [2.704, 4.683465, 4.262], [1.352, 3.902888, 6.393], [1.352, 2.341733, 4.262], [0.0, 1.561155, 6.393], [5.408, 4.683465, 4.262], [4.056, 3.902888, 6.393], [4.056, 2.341733, 4.262], [2.704, 1.561155, 6.393], [2.704, 4.683465, 8.524], [1.352, 3.902888, 10.655], [1.352, 2.341733, 8.524], [0.0, 1.561155, 10.655], [5.408, 4.683465, 8.524], [4.056, 3.902888, 10.655], [4.056, 2.341733, 8.524], [2.704, 1.561155, 10.655]]}, "relaxed_by_dft_angstrom": {"symbols": ["Ru", "Ru", "Ru", "Ru", "Ru", "Ru", "Ru", "Ru", "Ru", "Ru", "Ru", "Ru", "Ru", "Ru", "Ru", "Ru", "Ru", "Ru", "Ru", "Ru", "Ru", "Ru", "Ru", "Ru"], "cell": [[5.408, 0.0, 0.0], [2.704, 4.683465, 0.0], [-1.352, 0.780578, 12.786]], "positions": [[3.4e-05, -2e-05, 0.042559], [6.760016, 3.902878, 2.158645], [1.352034, 2.341713, 0.042559], [5.408016, 1.561146, 2.158645], [2.704034, -2e-05, 0.042559], [4.056016, 3.902878, 2.158645], [4.056034, 2.341713, 0.042559], [2.704016, 1.561146, 2.158645], [2.704011, 4.683459, 4.260442], [1.351989, 3.902894, 6.394558], [1.352011, 2.341726, 4.260442], [-1.1e-05, 1.561162, 6.394558], [5.408011, 4.683459, 4.260442], [4.055989, 3.902894, 6.394558], [4.056011, 2.341726, 4.260442], [2.703989, 1.561162, 6.394558], [2.703984, 4.683475, 8.496355], [1.351966, 3.902908, 10.612441], [1.351984, 2.341742, 8.496355], [-3.4e-05, 1.561175, 10.612441], [5.407984, 4.683475, 8.496355], [4.055966, 3.902908, 10.612441], [4.055984, 2.341742, 8.496355], [2.703966, 1.561175, 10.612441]]}}, {"cell": "close-packed stack, one Mg, with no fault", "k_mesh": [17, 17, 6], "energy_eV": -137411.60416172908, "stress_GPa": [[0.2404, -0.0, 0.0], [-0.0, 0.2404, 0.0], [0.0, 0.0, -1.2946]], "total_site_moment_bohr_magnetons": 0.0, "start_made_by": "the ideal lattice", "start_angstrom": {"symbols": ["Mg", "Ru", "Ru", "Ru", "Ru", "Ru", "Ru", "Ru", "Ru", "Ru", "Ru", "Ru", "Ru", "Ru", "Ru", "Ru", "Ru", "Ru", "Ru", "Ru", "Ru", "Ru", "Ru", "Ru"], "cell": [[5.42, 0.0, 0.0], [2.71, 4.693858, 0.0], [0.0, 0.0, 12.816]], "positions": [[0.0, 0.0, 0.0], [6.775, 3.911548, 2.136], [1.355, 2.346929, 0.0], [5.42, 1.564619, 2.136], [2.71, 0.0, 0.0], [4.065, 3.911548, 2.136], [4.065, 2.346929, 0.0], [2.71, 1.564619, 2.136], [0.0, 0.0, 4.272], [6.775, 3.911548, 6.408], [1.355, 2.346929, 4.272], [5.42, 1.564619, 6.408], [2.71, 0.0, 4.272], [4.065, 3.911548, 6.408], [4.065, 2.346929, 4.272], [2.71, 1.564619, 6.408], [0.0, 0.0, 8.544], [6.775, 3.911548, 10.68], [1.355, 2.346929, 8.544], [5.42, 1.564619, 10.68], [2.71, 0.0, 8.544], [4.065, 3.911548, 10.68], [4.065, 2.346929, 8.544], [2.71, 1.564619, 10.68]]}, "relaxed_by_dft_angstrom": {"symbols": ["Mg", "Ru", "Ru", "Ru", "Ru", "Ru", "Ru", "Ru", "Ru", "Ru", "Ru", "Ru", "Ru", "Ru", "Ru", "Ru", "Ru", "Ru", "Ru", "Ru", "Ru", "Ru", "Ru", "Ru"], "cell": [[5.42, 0.0, 0.0], [2.71, 4.693858, 0.0], [0.0, 0.0, 12.816]], "positions": [[0.0, -0.0, -0.0], [6.765541, 3.906087, 2.190396], [1.360653, 2.343665, -0.0], [5.42, 1.575542, 2.190396], [2.71, 0.006527, -0.0], [4.074459, 3.906087, 2.190396], [4.059347, 2.343665, -0.0], [2.71, 1.564619, 2.104113], [0.0, -0.0, 4.275897], [6.779756, 3.914294, 6.408], [1.36447, 2.341461, 4.283777], [5.42, 1.559127, 6.408], [2.71, 0.010935, 4.283777], [4.060244, 3.914294, 6.408], [4.05553, 2.341461, 4.283777], [2.71, 1.564619, 6.408], [0.0, -0.0, 8.540103], [6.765541, 3.906087, 10.625604], [1.36447, 2.341461, 8.532223], [5.42, 1.575542, 10.625604], [2.71, 0.010935, 8.532223], [4.074459, 3.906087, 10.625604], [4.05553, 2.341461, 8.532223], [2.71, 1.564619, 10.711887]]}}, {"cell": "close-packed stack, one Mg in layer 1 from a fault", "k_mesh": [17, 17, 6], "energy_eV": -137410.92342403388, "stress_GPa": [[0.192, -0.0382, 0.1536], [-0.0382, 0.1478, -0.0887], [0.1536, -0.0887, -5.2616]], "total_site_moment_bohr_magnetons": 0.0, "start_made_by": "the ideal lattice", "start_angstrom": {"symbols": ["Mg", "Ru", "Ru", "Ru", "Ru", "Ru", "Ru", "Ru", "Ru", "Ru", "Ru", "Ru", "Ru", "Ru", "Ru", "Ru", "Ru", "Ru", "Ru", "Ru", "Ru", "Ru", "Ru", "Ru"], "cell": [[5.42, 0.0, 0.0], [2.71, 4.693858, 0.0], [-1.355, 0.78231, 12.816]], "positions": [[0.0, 0.0, 0.0], [6.775, 3.911548, 2.136], [1.355, 2.346929, 0.0], [5.42, 1.564619, 2.136], [2.71, 0.0, 0.0], [4.065, 3.911548, 2.136], [4.065, 2.346929, 0.0], [2.71, 1.564619, 2.136], [2.71, 4.693858, 4.272], [1.355, 3.911548, 6.408], [1.355, 2.346929, 4.272], [-0.0, 1.564619, 6.408], [5.42, 4.693858, 4.272], [4.065, 3.911548, 6.408], [4.065, 2.346929, 4.272], [2.71, 1.564619, 6.408], [2.71, 4.693858, 8.544], [1.355, 3.911548, 10.68], [1.355, 2.346929, 8.544], [-0.0, 1.564619, 10.68], [5.42, 4.693858, 8.544], [4.065, 3.911548, 10.68], [4.065, 2.346929, 8.544], [2.71, 1.564619, 10.68]]}, "relaxed_by_dft_angstrom": {"symbols": ["Mg", "Ru", "Ru", "Ru", "Ru", "Ru", "Ru", "Ru", "Ru", "Ru", "Ru", "Ru", "Ru", "Ru", "Ru", "Ru", "Ru", "Ru", "Ru", "Ru", "Ru", "Ru", "Ru", "Ru"], "cell": [[5.42, 0.0, 0.0], [2.71, 4.693858, 0.0], [-1.355, 0.78231, 12.816]], "positions": [[-0.086975, 0.050214, -0.036895], [6.775997, 3.902152, 2.210004], [1.407941, 2.316363, 0.030818], [5.428636, 1.568454, 2.210004], [2.623617, -0.053226, 0.05731], [4.054394, 3.917672, 2.215815], [4.067903, 2.448351, 0.05731], [2.730783, 1.55262, 2.137861], [2.710632, 4.693493, 4.276845], [1.360215, 3.912664, 6.416561], [1.364809, 2.341265, 4.284547], [0.001641, 1.559546, 6.416561], [5.422601, 4.693384, 4.288468], [4.068758, 3.909378, 6.422393], [4.06671, 2.344913, 4.288468], [2.718453, 1.559739, 6.382742], [2.720849, 4.687594, 8.501237], [1.355738, 3.845939, 10.59776], [1.357602, 2.345427, 8.510668], [0.057188, 1.596785, 10.59776], [5.422901, 4.692467, 8.516027], [4.10391, 3.889084, 10.687934], [4.067655, 2.345112, 8.516027], [2.658043, 1.594617, 10.573778]]}}, {"cell": "close-packed stack, one Mg in layer 2 from a fault", "k_mesh": [17, 17, 6], "energy_eV": -137410.80759547002, "stress_GPa": [[0.877, -0.066, -0.054], [-0.066, 0.8008, 0.0312], [-0.054, 0.0312, -5.439]], "total_site_moment_bohr_magnetons": 0.0, "start_made_by": "the ideal lattice", "start_angstrom": {"symbols": ["Ru", "Mg", "Ru", "Ru", "Ru", "Ru", "Ru", "Ru", "Ru", "Ru", "Ru", "Ru", "Ru", "Ru", "Ru", "Ru", "Ru", "Ru", "Ru", "Ru", "Ru", "Ru", "Ru", "Ru"], "cell": [[5.42, 0.0, 0.0], [2.71, 4.693858, 0.0], [-1.355, 0.78231, 12.816]], "positions": [[0.0, 0.0, 0.0], [6.775, 3.911548, 2.136], [1.355, 2.346929, 0.0], [5.42, 1.564619, 2.136], [2.71, 0.0, 0.0], [4.065, 3.911548, 2.136], [4.065, 2.346929, 0.0], [2.71, 1.564619, 2.136], [2.71, 4.693858, 4.272], [1.355, 3.911548, 6.408], [1.355, 2.346929, 4.272], [-0.0, 1.564619, 6.408], [5.42, 4.693858, 4.272], [4.065, 3.911548, 6.408], [4.065, 2.346929, 4.272], [2.71, 1.564619, 6.408], [2.71, 4.693858, 8.544], [1.355, 3.911548, 10.68], [1.355, 2.346929, 8.544], [-0.0, 1.564619, 10.68], [5.42, 4.693858, 8.544], [4.065, 3.911548, 10.68], [4.065, 2.346929, 8.544], [2.71, 1.564619, 10.68]]}, "relaxed_by_dft_angstrom": {"symbols": ["Ru", "Mg", "Ru", "Ru", "Ru", "Ru", "Ru", "Ru", "Ru", "Ru", "Ru", "Ru", "Ru", "Ru", "Ru", "Ru", "Ru", "Ru", "Ru", "Ru", "Ru", "Ru", "Ru", "Ru"], "cell": [[5.42, 0.0, 0.0], [2.71, 4.693858, 0.0], [-1.355, 0.78231, 12.816]], "positions": [[0.053819, 0.038826, -0.029966], [6.775867, 3.911047, 2.120807], [1.348285, 2.280907, -0.029966], [5.412051, 1.569208, 2.173128], [2.648866, 0.035295, -0.029816], [4.065895, 3.900941, 2.172355], [4.070348, 2.343841, 0.093118], [2.719634, 1.569148, 2.172355], [2.71885, 4.69752, 4.320547], [1.356271, 3.910814, 6.390108], [1.356253, 2.337434, 4.320547], [-0.008291, 1.569406, 6.429638], [5.414273, 4.697165, 4.328291], [4.066961, 3.902281, 6.422916], [4.066108, 2.346289, 4.256825], [2.719007, 1.567555, 6.422916], [2.706107, 4.687572, 8.510306], [1.334089, 3.923621, 10.619342], [1.358497, 2.353444, 8.510306], [0.008657, 1.559621, 10.679916], [5.422164, 4.692609, 8.529212], [4.085887, 3.935239, 10.640892], [4.060477, 2.34954, 8.49533], [2.699927, 1.534685, 10.640892]]}}, {"cell": "close-packed stack, one Mg in layer 3 from a fault", "k_mesh": [17, 17, 6], "energy_eV": -137410.56851708677, "stress_GPa": [[1.1003, 0.0022, 0.0728], [0.0022, 1.1029, -0.042], [0.0728, -0.042, -5.4951]], "total_site_moment_bohr_magnetons": 0.0, "start_made_by": "the ideal lattice", "start_angstrom": {"symbols": ["Ru", "Ru", "Ru", "Ru", "Ru", "Ru", "Ru", "Ru", "Mg", "Ru", "Ru", "Ru", "Ru", "Ru", "Ru", "Ru", "Ru", "Ru", "Ru", "Ru", "Ru", "Ru", "Ru", "Ru"], "cell": [[5.42, 0.0, 0.0], [2.71, 4.693858, 0.0], [-1.355, 0.78231, 12.816]], "positions": [[0.0, 0.0, 0.0], [6.775, 3.911548, 2.136], [1.355, 2.346929, 0.0], [5.42, 1.564619, 2.136], [2.71, 0.0, 0.0], [4.065, 3.911548, 2.136], [4.065, 2.346929, 0.0], [2.71, 1.564619, 2.136], [2.71, 4.693858, 4.272], [1.355, 3.911548, 6.408], [1.355, 2.346929, 4.272], [-0.0, 1.564619, 6.408], [5.42, 4.693858, 4.272], [4.065, 3.911548, 6.408], [4.065, 2.346929, 4.272], [2.71, 1.564619, 6.408], [2.71, 4.693858, 8.544], [1.355, 3.911548, 10.68], [1.355, 2.346929, 8.544], [-0.0, 1.564619, 10.68], [5.42, 4.693858, 8.544], [4.065, 3.911548, 10.68], [4.065, 2.346929, 8.544], [2.71, 1.564619, 10.68]]}, "relaxed_by_dft_angstrom": {"symbols": ["Ru", "Ru", "Ru", "Ru", "Ru", "Ru", "Ru", "Ru", "Mg", "Ru", "Ru", "Ru", "Ru", "Ru", "Ru", "Ru", "Ru", "Ru", "Ru", "Ru", "Ru", "Ru", "Ru", "Ru"], "cell": [[5.42, 0.0, 0.0], [2.71, 4.693858, 0.0], [-1.355, 0.78231, 12.816]], "positions": [[0.012789, -0.007384, 0.042123], [6.776949, 3.916593, 2.118023], [1.334421, 2.35881, 0.023614], [5.416605, 1.560409, 2.118023], [2.698975, -0.026088, 0.026724], [4.062966, 3.912722, 2.116445], [4.08208, 2.36952, 0.026724], [2.710558, 1.564297, 2.191018], [2.710475, 4.693583, 4.296306], [1.344026, 3.90805, 6.459455], [1.359206, 2.3445, 4.262851], [-0.002457, 1.575872, 6.459455], [5.419383, 4.699799, 4.264159], [4.075513, 3.905479, 6.464931], [4.059547, 2.344492, 4.264159], [2.71207, 1.563424, 6.373704], [2.70826, 4.694863, 8.518166], [1.340198, 3.873382, 10.641774], [1.36657, 2.340249, 8.526075], [0.025652, 1.596522, 10.641774], [5.422102, 4.706872, 8.526547], [4.08167, 3.901924, 10.656161], [4.054781, 2.338602, 8.526547], [2.687659, 1.577518, 10.615244]]}}], "run_times": ["r²SCAN lattice constants in the DFT code (2 atoms): 54 s on 16 vCPUs (Intel Xeon).", "r²SCAN equation of state in the DFT code (2 atoms): 19 s on 16 vCPUs (AMD EPYC).", "vibrations with the learned potential PET-OMat (96 atoms): 56 s on 16 vCPUs (AMD EPYC).", "search for sites, and vibrations, with the learned potential PET-OMat (96 atoms): 91 s on 16 vCPUs (AMD EPYC).", "r²SCAN relaxation, 4 runs (24 to 96 atoms): 39 to 334 s each on 16 vCPUs (AMD EPYC, Intel Xeon).", "r²SCAN relaxation, 4 runs (24 atoms): 171 to 1,106 s each on 60 vCPUs (AMD EPYC).", "search for states of lower symmetry with the learned potential PET-OMat (24 atoms): 24 s on 16 vCPUs (Intel Xeon)."]}